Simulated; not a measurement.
{"reaction": "AsI2 → AsI + I", "what": "Loss of I from arsenic diiodide as a radical, in the gas", "about": "Each species is calculated as one uncharged molecule in vacuum, in its lowest form found, whatever its form in a real solid, liquid or vapour. Molecules are chosen to fill series, and some have never been made.", "series": ["Loss of I from MI2 as a radical, in the gas", "Loss of X from AsX2 as a radical, in the gas", "Loss of I from AsIₙ as a radical, in the gas"], "method": {"program": "The DFT code, in Gaussian basis sets, with all electrons and scalar relativity (X2C).", "structures": "Shapes, conformers and spins were searched with the learned potential OrbMol-v2. The lowest few of each spin were then relaxed in PBE0-D3(BJ), which also gave the harmonic vibrations. That used x2c-TZVPPall on C and H, and the energies' basis on other atoms.", "energies": "Single points on those structures, each with a search for lower electronic states, in x2c-TZVPPall (quadruple zeta from K on) with added diffuse functions, and with no counterpoise correction. Open shells are unrestricted, and so is a singlet where that lowers it. Each species has the spin that is lowest in ωB97M-V, which is the main method. ωB97M(2) is a double hybrid.", "CCSD(T)": "On restricted Hartree–Fock orbitals, in x2c-TZVPPall, plus MP2's change on going to x2c-QZVPPall with added diffuse functions. Hf to Hg instead have cc-pwCVTZ-PP and cc-pwCVQZ-PP, with core potentials. The valence is correlated, with any shells just under it, and the rest is frozen. It isn't extrapolated to a complete basis.", "thermal_terms": "An ideal gas at 1 bar, of rigid rotors with PBE0-D3(BJ)'s unscaled harmonic vibrations. The entropy of modes under about 100 cm⁻¹ is damped by Grimme's formula. Only one conformer counts, so entropies and free energies of floppy molecules are rough. All the methods share these terms, and the spin–orbit shift.", "charges_and_bond_orders": "Intrinsic charges and spin populations come from the DFT code's own form of intrinsic atomic orbitals, and bond orders are Wiberg–Mayer indices in similar orbitals.", "spin_orbit_coupling": "Its shift is that of self-consistent two-component PBE0, in a triple-zeta basis with spin–orbit core potentials on heavy atoms. A light degenerate radical has its first-order lowering instead, and a free F, Cl or Br atom has its hydride's shift plus that lowering (an atom's from the DFT code's built-in PBE atom)."}, "check_against_measurements": "On 36 measured main-group bond enthalpies (nearly all to H, halogens or alkyls, and none of them to Ga or In), ωB97M-V is off by a mean of 10 kJ/mol (3.1%), and passes the marks that were set beforehand. Its changes between like molecules are 18% off, and 40 of the 40 clear ones have the right sign. The other methods' mean errors are PBE0-D3(BJ) 4.7% on 39, r²SCAN-D4 5.4% on 39, ωB97M(2) 3.3%, CCSD(T) 3.3% on 38. Cases that the two ωB97M functionals were probably fitted to don't count for those.", "check_of_the_search": "Of 139 random reactions that were searched again, with 2.5 times the effort and other random starts, 0 of 263 species and 2 of 32 saddles came out over 4 kJ/mol lower. The largest fall in a barrier was 41 kJ/mol (13%). The reaction enthalpies moved by a mean of 0.1 kJ/mol (0.04%). That leaves out 1 whose repeat hadn't ended.", "products_less_reactants": {"enthalpy_at_298_K_kJ_per_mol": {"ωB97M-V": 178.5, "PBE0-D3(BJ)": 199.9, "r²SCAN-D4": 197.6, "ωB97M(2)": 191.4, "CCSD(T)": 185.1}, "agreement": "The 5 values agree on its sign. They span 21 kJ/mol, or 12% of ωB97M-V's.", "its_parts_kJ_per_mol": {"ωB97M-V electronic energy": 208.9, "spin–orbit shift": -31.2, "PBE0-D3(BJ) zero-point energy": -1.8, "heating to 298 K": 2.6}, "PBE0-D3(BJ)_entropy_at_298_K_J_per_mol_K": 110, "ωB97M-V_Gibbs_energy_at_1_bar_kJ_per_mol": {"298 K": 146, "500 K": 122, "700 K": 99}, "D3(BJ)_dispersion's_part_of_PBE0's_value_kJ_per_mol": 7.8}, "the_broken_bond_in_PBE0-D3(BJ)": {"ligand": "I", "distances_Å": {"As–I": 2.52}, "bond_order": 1.12, "relaxed_force_constant_N_per_m": 166, "ligand's_intrinsic_charge_e": -0.07, "ligand's_Bader_charge_e": -0.21, "electronic_energy_to_part_the_unrelaxed_fragments_kJ_per_mol": 230, "their_relaxation_afterwards_kJ_per_mol": {"the rest": -1, "the ligand": 0}}, "ceilings_on_the_rate": {"method": "A rough ceiling, as no path was searched: the equilibrium constant, times the rate at which the two products would rejoin if every collision of hard spheres 5 Å across did so, and at most kT/h. A barrier to rejoining, a change of spin or the need to line up makes the real rate lower, perhaps by powers of ten. It's the forward rate alone, in the high-pressure limit, so a small molecule at a reactor's pressure can be far slower, and a surface far faster. The rates aren't checked against measurements, and an error of 10 kJ/mol changes one 8-fold at 300 °C. The methods share their entropies, whose error can be tenfold too, and isn't in the spread.", "200 °C": {"log10_of_the_rate_per_s": {"ωB97M-V": -4.2, "PBE0-D3(BJ)": -6.6, "r²SCAN-D4": -6.3, "ωB97M(2)": -5.6, "CCSD(T)": -4.9}, "spread_across_methods_in_powers_of_ten": 2.4, "in_ωB97M-V": {"set_by": "the products' parting", "ΔH_kJ_per_mol": 179, "log10_of_the_prefactor_of_exp(−ΔH/RT)_per_s": 15.5}}, "300 °C": {"log10_of_the_rate_per_s": {"ωB97M-V": -0.8, "PBE0-D3(BJ)": -2.7, "r²SCAN-D4": -2.5, "ωB97M(2)": -2.0, "CCSD(T)": -1.4}, "spread_across_methods_in_powers_of_ten": 1.9, "in_ωB97M-V": {"set_by": "the products' parting", "ΔH_kJ_per_mol": 179, "log10_of_the_prefactor_of_exp(−ΔH/RT)_per_s": 15.5}}, "400 °C": {"log10_of_the_rate_per_s": {"ωB97M-V": 1.6, "PBE0-D3(BJ)": 0.0, "r²SCAN-D4": 0.1, "ωB97M(2)": 0.6, "CCSD(T)": 1.1}, "spread_across_methods_in_powers_of_ten": 1.7, "in_ωB97M-V": {"set_by": "the products' parting", "ΔH_kJ_per_mol": 179, "log10_of_the_prefactor_of_exp(−ΔH/RT)_per_s": 15.5}}}, "species": [{"species": "AsI2", "name": "arsenic diiodide", "formula": "AsI2", "spin": "doublet", "⟨S²⟩_in_ωB97M-V": 0.755, "starts_relaxed": {"by the learned potential": 8, "by DFT, until clearly higher": 3}, "in_PBE0-D3(BJ)": {"bonds_to_the_centre": [{"ligand": "I", "count": 2, "distances_Å": {"As–I": 2.52}, "bond_order": 1.12, "relaxed_force_constant_N_per_m": 166, "ligand's_intrinsic_charge_e": -0.07}], "angles_degrees": {"I–As–I": [103]}, "centre's_charge_e": {"intrinsic": 0.15, "Bader": 0.42}, "centre's_intrinsic_spin_population": 0.85, "dipole_moment_D": 0.77, "highest_filled_level_eV": -6.39, "orbital_gap_eV": 2.87, "zero_point_energy_kJ_per_mol": 3.4, "entropy_at_298_K_J_per_mol_K": 337, "strongest_harmonic_infrared_bands_[cm⁻¹,km/mol]": [[247, 47]], "atoms_Å": "As 0.000 0.000 0.000; I 1.350 -1.962 0.824; I -2.322 -0.516 0.832"}}, {"species": "AsI", "name": "arsenic monoiodide", "formula": "AsI", "spin": "triplet", "⟨S²⟩_in_ωB97M-V": 2.007, "spins_tried": ["singlet", "triplet"], "starts_relaxed": {"by the learned potential": 18, "by DFT, until clearly higher": 2}, "in_PBE0-D3(BJ)": {"bonds_to_the_centre": [{"ligand": "I", "count": 1, "distances_Å": {"As–I": 2.486}, "bond_order": 1.29, "relaxed_force_constant_N_per_m": 189, "ligand's_intrinsic_charge_e": -0.04}], "centre's_charge_e": {"intrinsic": 0.04, "Bader": 0.21}, "centre's_intrinsic_spin_population": 1.85, "dipole_moment_D": 0.66, "highest_filled_level_eV": -6.55, "orbital_gap_eV": 3.51, "zero_point_energy_kJ_per_mol": 1.6, "entropy_at_298_K_J_per_mol_K": 266, "strongest_harmonic_infrared_bands_[cm⁻¹,km/mol]": [[261, 14]], "atoms_Å": "As 0.000 0.000 0.000; I -2.258 -0.869 0.571"}}, {"species": "I", "name": "iodine atom", "formula": "I", "smiles": "[I]", "spin": "doublet", "⟨S²⟩_in_ωB97M-V": 0.753}], "run_times": ["search over shapes, conformers and spins, with the learned potential OrbMol-v2, 2 runs (2 to 3 atoms): 11 to 15 s each on 4 vCPUs (AMD EPYC).", "PBE0-D3(BJ) relaxations and vibrations, in the DFT code, 3 runs (1 to 3 atoms): 6 to 379 s each on 4 vCPUs (AMD EPYC).", "single points in four functionals, with PBE0's charges and bond orders, in the DFT code, 3 runs (1 to 3 atoms): 7 to 75 s each on 4 vCPUs (AMD EPYC).", "PBE0 single points without and with spin–orbit coupling, in the DFT code, 3 runs (1 to 3 atoms): 4 to 24 s each on 4 vCPUs (AMD EPYC).", "CCSD(T) in a triple-zeta basis, and MP2 in a quadruple-zeta one, in the DFT code (3 atoms): 55 s on 8 vCPUs (AMD EPYC).", "CCSD(T) in a triple-zeta basis, and MP2 in a quadruple-zeta one, in the DFT code, 2 runs (1 to 2 atoms): 5 to 12 s each on 4 vCPUs (AMD EPYC).", "PBE0-D3(BJ) single points of the two unrelaxed fragments, in the DFT code (2 atoms): 8 s on 4 vCPUs (AMD EPYC)."]}